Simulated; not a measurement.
{"formula": "Li3Ni3FeO8", "space_group": "P-1", "property": "effective masses", "method": {"name": "r²SCAN+U without spin–orbit coupling or phonons, as the bare bands' conductivity masses, averaged over each edge's carriers at 300 K", "program": "The DFT code and BoltzTraP2 26.3.1", "known_error": "We have no test on magnets, whose masses depend strongly on the functional and the U."}, "notes": ["A carrier's mass is the harmonic mean over directions.", "The distance to the next band is the least at one k-point, among the states within 0.1 eV of the edge.", "A density-of-states mass is that of one band with both spins which would hold as many carriers.", "The moments are held in their order, which a real crystal may have lost at 300 K. Another order, even of nearly the same energy, can halve or double a heavy mass.", "These masses can depend strongly on the U, and with the same U two codes differed by a quarter in one of our tests. Real carriers in such a crystal may hop as small polarons, which are left out.", "Coordinates of k are in the reciprocal axes of the conventional cell.", "The remaining notes are on the crystal's structure and ground state.", "In our tests on oxides, the gap in r²SCAN with a U missed measured ones by 0.5 eV on average, and was about as often too wide as too narrow.", "r²SCAN+U can choose the wrong magnetic order, or give one to a crystal that really has none."], "caution": "Some of these results are doubtful; see the notes after them.", "structure": {"cell": {"a": 5.729, "b": 5.738, "c": 5.756, "alpha": 118.89, "beta": 90.5, "gamma": 119.63}, "sites": [["Li", "1a", 0, 0, 0], ["Li", "1c", 0, 0.5, 0], ["Li", "1d", 0.5, 0, 0], ["Ni", "1b", 0, 0, 0.5], ["Ni", "1f", 0.5, 0, 0.5], ["Ni", "1g", 0, 0.5, 0.5], ["Fe", "1h", 0.5, 0.5, 0.5], ["O", "2i", 0.2022, 0.9502, 0.7154], ["O", "2i", 0.2424, 0.5119, 0.7309], ["O", "2i", 0.249, 0.5374, 0.2914], ["O", "2i", 0.2526, 0.0112, 0.287]], "relaxed_in": "r²SCAN+U (U = 2.4 eV on Ni and 2.5 eV on Fe)", "starting_structure": "a calculated one from the Materials Project"}, "values": {"electron_mass_mₑ": 2.9, "electron_masses_by_direction_mₑ": {"at 11° from b": 1.9, "at 12° from the normal to the bc plane": 2.7, "at 14° from the normal to the ab plane": 6.4}, "electron_density_of_states_mass_mₑ": 2.8, "effective_density_of_conduction_states_at_300_K_per_cm3": 1.2e+20, "conduction_bottom_at": "near k = (0.7, −0.45, 0.25)", "distance_to_the_next_conduction_band_of_its_spin_eV": 0.55, "distance_to_the_conduction_bottom_of_the_other_spin_eV": 0.21, "hole_mass_mₑ": 1.7, "hole_masses_by_direction_mₑ": {"at 26° from [10−1]": 0.96, "at 6° from b": 2.2, "at 11° from the normal to the ab plane": 4.0}, "hole_density_of_states_mass_mₑ": 1.2, "effective_density_of_valence_states_at_300_K_per_cm3": 3.3e+19, "valence_top_at": "Γ", "distance_to_the_next_valence_band_of_its_spin_eV": 0.04, "distance_to_the_valence_top_of_the_other_spin_eV": 0.36}, "ground_state": {"method": "r²SCAN+U", "program": "dft", "energy_above_hull_meV_per_atom": 34, "magnetic_order": "ferrimagnetic"}, "notes_on_the_results": {"notes": ["HSE06 puts the conduction bottom at zone-boundary point k = (0.5, −0.5, 0.5), so the electrons' masses may differ from these.", "The gap of these bands, 0.27 eV, is well under HSE06's, 1.70, but HSE06 can overstate the gaps of such compounds, so either may be the nearer.", "The real crystal may be a metal, without these band edges.", "The remaining notes are on the crystal's structure and ground state.", "The crystal's relaxation began in space group C2/m with 15 atoms in the primitive cell, and didn't keep that symmetry.", "Against the structure on which the magnetic orders were first compared, the lowest one's relaxation strains the crystal by up to 1.3% and shifts atoms by up to 0.18 Å."]}, "run_times": {"this_property": ["r²SCAN+U single point with band energies, 6 runs (15 atoms, 750 k-points, spin-polarised): from 21 s (bands at 1 k-point) to 84 s (bands at 290 k-points) on 16 vCPUs, summing to 3.9 min.", "BoltzTraP2, band interpolation and Boltzmann transport (15 atoms, 6 bands, 689 irreducible k-points): 13 s on 4 vCPUs (AMD EPYC).", "Together these used 64 vCPU-minutes."]}}